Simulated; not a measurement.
{"formula": "RaSi(PO4)2", "space_group": "C2/m", "property": "relaxed structure and formation energy", "method": {"name": "r²SCAN", "program": "dft", "known_error": "On oxides and halides in our tests, it missed measured formation enthalpies by 0.07 eV per atom and volumes by 1% on average."}, "notes": ["A learned potential took the relaxation's first steps, and DFT finished it. No distortion of lower symmetry was looked for, except any that an order of spins or orbitals brings, so the crystal may be unstable against one.", "The values with spin–orbit coupling rest on a further run, with no atom moved. All the others leave it out.", "The hull is built from a list of measured and predicted phases of these elements, in the same method. Most of those were relaxed by a learned potential and then loosely by DFT, which in a few left the potential's cell as it was.", "A label such as O1 counts that element's sites, in the structure's order.", "Our list of phases has no other structure of this formula, so none was compared.", "Nearly all the compounds of Ra from which the hull is built are copies of like elements' compounds, so a missing competing phase is likelier than usual.", "Radium has no stable isotope, so this crystal is radioactive.", "The gap in r²SCAN is typically 20 to 30% too narrow, by our tests."], "values": {"formation_energy_eV_per_atom": -2.808, "energy_above_hull_meV_per_atom": 0, "cohesive_energy_eV_per_atom": 5.78, "band_gap_eV": 5.88, "gap_is_direct": false, "least_direct_gap_eV": 5.92, "density_g_per_cm3": 4.75, "volume_Å3_per_atom": 12.94, "magnetic_order": "none", "formation_energy_with_spin_orbit_eV_per_atom": -2.807, "band_gap_with_spin_orbit_eV": 5.88, "least_direct_gap_with_spin_orbit_eV": 5.93, "dimensions_of_bonding": 3, "is_polar": false, "nearest_neighbours_Å": {"P–O": 1.52, "Si–O": 1.73, "Ra–O": 2.84}, "neighbours": {"Ra": "10 O (2 at 2.84, 4 at 2.93 and 4 at 3.00 Å)", "Si": "6 O (2 at 1.73 and 4 at 1.79 Å) [SiO₆ octahedron]", "P": "4 O (2 at 1.52 and 2 at 1.55 Å)", "O1": "1 P at 1.52 Å and 1 Si at 1.73 Å (P–O–Si 151°)", "O2": "1 P at 1.52 Å and 3 Ra (1 at 2.84 and 2 at 3.00 Å)", "O3": "1 P at 1.55 Å, 1 Si at 1.79 Å (P–O–Si 138°) and 1 Ra at 2.93 Å"}, "shortest_distances_of_other_pairs_Å": {"Ra–Si": 3.93}, "lowest_mixture_of_other_formulas": [{"formula": "RaP2O6", "space_group": "P2_12_12_1", "share_of_atoms": 0.75, "formation_energy_eV_per_atom": -2.716, "structure_is_by_analogy": true}, {"formula": "SiO2", "space_group": "P3_221", "share_of_atoms": 0.25, "formation_energy_eV_per_atom": -3.021, "structure_is_from": "the Materials Project"}], "energy_above_that_mixture_meV_per_atom": -16}, "structure": {"cell": {"a": 7.968, "b": 4.98, "c": 7.854, "beta": 94.72}, "sites": [["Ra", "2a", 0, 0, 0], ["Si", "2c", 0, 0, 0.5], ["P", "4i", 0.3652, 0, 0.6858], ["O", "4i", 0.2155, 0, 0.5535], ["O", "4i", 0.3222, 0, 0.8706], ["O", "8j", 0.0251, 0.2481, 0.3398]], "relaxed_in": "r²SCAN", "before_relaxation": {"source": "a guess, made by putting other elements into another crystal's structure, with its cell estimated from like compounds, by learned potentials and a fit to DFT's volumes", "space_group": "C2/m", "cell": {"a": 7.998, "b": 5.006, "c": 7.804, "beta": 94.46}, "sites": [["Ra", "2a", 0, 0, 0], ["Si", "2c", 0, 0, 0.5], ["P", "4i", 0.3642, 0, 0.6872], ["O", "4i", 0.2141, 0, 0.5554], ["O", "4i", 0.3221, 0, 0.8738], ["O", "8j", 0.0266, 0.2487, 0.3397]]}}, "notes_on_the_results": {"notes": ["Through its 10 O, Ra shares edges with 6 Ra, 2 Si and 4 P, and corners with 2 P. Through its 6 O, Si shares edges with 2 Ra, and corners with 6 P. Through its 4 O, P shares edges with 2 Ra, and corners with 1 Ra and 3 Si.", "The formation energy is relative to bcc Ra, diamond Si, black P (measured enthalpies usually start from red P or else from white P, which lies higher) and O₂ molecules.", "The relaxed crystal is itself among the listed phases, one built by analogy with a form of BaSiP₂O₈.", "No moments survive from a start with parallel spins.", "The band gap is indirect, from the zone-boundary point k = (0, 0, 0.5) to Γ. The least direct gap lies at Γ. Here k is in the reciprocal axes of the conventional cell."]}, "run_times": {"relaxation_and_ground_state": ["The learned potential PET-MAD, first guess at the structure, which DFT may not use (12 atoms): 16 s on 4 vCPUs (Intel Xeon).", "r²SCAN single point, 3 runs (12 atoms): from 10 s (48 k-points) to 46 s (64 k-points, spin-polarised) on 4 vCPUs (Intel Xeon), summing to 93 s.", "r²SCAN relaxation (12 atoms, 64 k-points, 8 steps): 80 s on 4 vCPUs (Intel Xeon).", "r²SCAN single point with band energies (12 atoms, 64 k-points, bands at 125 k-points): 4 s on 16 vCPUs (AMD EPYC).", "r²SCAN single point with band energies (12 atoms, 64 k-points, bands at 20 k-points): 23 s on 4 vCPUs (Intel Xeon).", "r²SCAN+SOC single point with band energies (12 atoms, 48 k-points, bands at 11 k-points): 11 s on 16 vCPUs (AMD EPYC).", "Together these used 18 vCPU-minutes."]}}